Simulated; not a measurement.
{"formula": "NaCeO(AsO4)", "space_group": "C2/c", "property": "electric field gradients and quadrupole couplings", "method": {"name": "r²SCAN", "program": "dft", "known_error": "In our tests on 74 crystals, 83 quadrupole couplings of various elements lay typically 10% from the measured ones, and within 25% four times in five, though small ones can be far off."}, "notes": ["The gradients are for atoms at rest. Vzz is the tensor's principal value of largest size. A coupling is the size of eQVzz/h, for the isotope's tabulated quadrupole moment Q (Stone, IAEA, INDC(NDS)-0833, 2021). A site's number counts its element's sites in the structure's order.", "Spin–orbit coupling is left out, which can move the gradients at and beside Ce. In our tests it moved some heavy elements' by next to nothing, and Bi's in Bi₂Se₃ by over half.", "The remaining notes are on the crystal's structure and ground state.", "The gap in r²SCAN is typically 20 to 30% too narrow, by our tests."], "values": {"sites": {"Na": {"Vzz_1e21_V_per_m2": -1.48, "asymmetry": 0.75, "isotope": "23Na", "quadrupole_coupling_size_MHz": 3.71, "highest_NQR_line_MHz": 2.02}, "Ce": {"Vzz_1e21_V_per_m2": -15.4, "asymmetry": 0.14}, "As": {"Vzz_1e21_V_per_m2": -1.52, "asymmetry": 0.53, "Vzz_axis": "along b", "isotope": "75As", "quadrupole_coupling_size_MHz": 11.5, "highest_NQR_line_MHz": 6.0}, "O1": {"Vzz_1e21_V_per_m2": 1.65, "asymmetry": 0.78, "isotope": "17O", "quadrupole_coupling_size_MHz": 1.02, "highest_NQR_line_MHz": 0.281}, "O2": {"Vzz_1e21_V_per_m2": 12.3, "asymmetry": 0.1, "isotope": "17O", "quadrupole_coupling_size_MHz": 7.64, "highest_NQR_line_MHz": 2.29}, "O3": {"Vzz_1e21_V_per_m2": 12.1, "asymmetry": 0.09, "isotope": "17O", "quadrupole_coupling_size_MHz": 7.46, "highest_NQR_line_MHz": 2.23}}}, "structure": {"cell": {"a": 7.249, "b": 9.364, "c": 7.821, "beta": 112.69}, "sites": [["Na", "4e", 0, 0.3319, 0.25], ["Ce", "4a", 0, 0, 0], ["As", "4e", 0, 0.6716, 0.25], ["O", "4e", 0, 0.0839, 0.25], ["O", "8f", 0.1065, 0.2234, 0.6371], ["O", "8f", 0.1675, 0.4382, 0.9042]], "relaxed_in": "r²SCAN", "starting_structure": "a calculated one from the Alexandria database"}, "ground_state": {"method": "r²SCAN", "program": "dft", "energy_above_hull_meV_per_atom": 38, "magnetic_order": "none"}, "notes_on_the_results": {"notes": ["By Löwdin's projections, As's p orbital along the axis of Vzz holds 0.67 electrons, and the two across it 0.67 each on average. These counts move charge from anions to cations, so they compare only between sites with like neighbours, and to about 0.03 electron. In our tests an imbalance of under 0.2 electron followed the gradient poorly."]}, "run_times": {"this_property": ["r²SCAN single point with electric field gradients (16 atoms, 160 k-points): 19 s on 16 vCPUs (Intel Xeon).", "r²SCAN single point (16 atoms, 160 k-points): 26 s on 16 vCPUs (Intel Xeon).", "Together these used 12 vCPU-minutes."]}}